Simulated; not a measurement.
{"formula": "Ga2Se5", "space_group": "I4/m", "property": "band gap", "method": {"name": "HSE06, without phonons or spin–orbit coupling, but for the values that name the coupling", "program": "dft", "known_error": "In our tests on 150 semiconductors to which it gave 1 to 4 eV, HSE06 missed the measured gap by 0.3 eV on average, and was up to about 1 eV too narrow in ionic ones."}, "notes": ["HSE06's band edges were sought on its k-mesh, at points where the ground state's bands lie at or near their edges, and where its own levels pointed to a narrower gap. So a place that symmetry doesn't fix is usually taken from those bands, and is only rough.", "Coordinates of k are in the reciprocal axes of the conventional cell."], "caution": "The crystal's structure or ground state is in some doubt; see the notes after the results.", "structure": {"cell": {"a": 7.283, "c": 6.425}, "sites": [["Ga", "4d", 0, 0.5, 0.25], ["Se", "2a", 0, 0, 0], ["Se", "8h", 0.1752, 0.3214, 0]], "relaxed_in": "r²SCAN+rVV10", "starting_structure": "a calculated one from the Alexandria database"}, "values": {"band_gap_eV": 2.28, "gap_type": "indirect", "valence_top_at": "zone-boundary point k = (0.5, 0.5, 0)", "conduction_bottom_at": "near k = (0.27, 0.15, 0)", "least_direct_gap_eV": 2.35, "least_direct_gap_at": "near k = (0.29, 0.15, 0.01)", "band_gap_with_spin_orbit_eV": 2.26}, "ground_state": {"method": "r²SCAN+rVV10", "program": "dft", "energy_above_hull_meV_per_atom": 39, "band_gap_eV": 1.87, "magnetic_order": "none"}, "notes_on_the_results": {"notes": ["The gap with spin–orbit coupling is HSE06's, less the 0.02 eV that the coupling takes from the gap in r²SCAN on this structure.", "The remaining notes are on the crystal's structure and ground state.", "Another structure of this formula, one from OQMD in space group C2/m, lies 6 meV per atom below the crystal."]}, "run_times": {"this_property": ["HSE06 single point with band energies (7 atoms, 4×4×4 k-mesh, bands at 4 k-points): 18 s on 16 vCPUs (AMD EPYC).", "r²SCAN single point, 2 runs (7 atoms): 9 s (4×4×4 k-mesh) and 10 s (6×6×6 k-mesh) on 4 vCPUs (AMD EPYC).", "r²SCAN single point with band energies, 3 runs (7 atoms, 4×4×4 k-mesh): from 10 s (bands at 44 k-points) to 13 s (bands at 43 k-points) on 4 vCPUs (AMD EPYC), summing to 34 s.", "r²SCAN+SOC single point with band energies (7 atoms, 4×4×4 k-mesh, with a search for the band edges over many further k-points): 13 s on 16 vCPUs (AMD EPYC).", "Together these used 12 vCPU-minutes.", "Of these, the runs added for a study of the band edges with spin–orbit coupling (methods run: r²SCAN, r²SCAN+SOC) used 7.0 vCPU-minutes.", "A calculation may also rest on runs that weren't added for it."]}}